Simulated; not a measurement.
{"formula": "GaSe2", "space_group": "P-1", "property": "refractive index and optical absorption", "method": {"name": "r²SCAN+rVV10 by independent particles, moved to HSE06's gap, without excitons, local fields, phonons or spin–orbit coupling", "program": "dft", "known_error": "In our tests on 54 crystals with direct gaps over 1.2 eV, it missed the refractive index measured below the gap by 3% on average, while Abbe numbers were about a quarter too high, and absorption near the edge was often only half the measured."}, "notes": ["Local fields would lower the index and the absorption most for light polarised perpendicular to its layers. In our tests on four layered semiconductors, that index less the one within the layers was 0.2 to 0.6 too high, so a large birefringence may be half the real one, and a small one many times too small or of the wrong sign.", "The onsets share the error of HSE06's gap. In our tests on 150 semiconductors to which it gave 1 to 4 eV, HSE06 missed the measured gap by 0.3 eV on average, and was up to about 1 eV too narrow in ionic ones.", "Coordinates of k are in the reciprocal axes of the conventional cell."], "caution": "Some of these results are doubtful; see the notes after them.", "values": {"refractive_index_at_long_wavelengths": 2.53, "electronic_permittivity": 6.43, "refractive_index_at_589_nm": 2.73, "refractive_index_at_589_nm_by_polarisation": {"at 25° from a": 2.6, "at 32° from c": 2.71, "at 47° from b": 2.89}, "birefringence_at_long_wavelengths": 0.246, "birefringence_at_589_nm": 0.288, "abbe_number": null, "onset_of_direct_absorption_at_1_per_μm_eV": 1.76, "onset_above_band_gap_eV": 0.11, "onset_of_direct_absorption_at_10_per_μm_eV": 3.15, "direct_absorption_at_589_nm_per_μm": 2.5, "efficiency_of_an_ideal_solar_cell_0.5_μm_thick_by_direct_absorption_percent": 24.9}, "structure": {"cell": {"a": 3.828, "b": 6.306, "c": 7.015, "alpha": 109.19, "beta": 90.65, "gamma": 91.36}, "sites": [["Ga", "2i", 0.2298, 0.3238, 0.3395], ["Se", "2i", 0.1189, 0.1734, -0.0078], ["Se", "2i", 0.2711, 0.7396, 0.4638]], "relaxed_in": "r²SCAN+rVV10", "starting_structure": "a calculated one from the Alexandria database"}, "ground_state": {"method": "r²SCAN+rVV10", "program": "dft", "energy_above_hull_meV_per_atom": 105, "magnetic_order": "none"}, "notes_on_the_results": {"notes": ["Every transition is moved up by 0.63 eV, which makes the least direct gap 1.73 eV, as in HSE06. The band gap in HSE06 is 1.66 eV, and without phonons nothing is absorbed between the two.", "The transition across r²SCAN+rVV10's least direct gap, at the zone-boundary point k = (0, 0.5, −0.5), is weak: its Kane energy 2|p|²/m is 0.05 eV, as a mean over polarisations. The first transition at that point whose mean Kane energy is 1 eV or more lies 2.77 eV higher.", "Some polarisation reaches 1 per μm at 1.75 eV, and at 2.25 eV all of them do, a spread of 0.50 eV. The first polarisation lies at 17° from a and the last at 19° from c, 83° apart.", "Up to 9 eV, the mean ε₂, smoothed, has a peak of 10 at 5.4 eV.", "Light of 589 nm lies above the direct gap, so the index there is the real part of a complex one, which we haven't tested and which can change fast with the wavelength. The mean index rises by 0.0206 from 656 to 486 nm, for an Abbe number of 84.3, which doesn't count, since the crystal absorbs at or near those wavelengths.", "Sunlight (AM1.5G) offers 23.9 mA/cm² above the band gap of 1.66 eV, of which a film 500 nm thick on a mirror, with no reflection at its front, absorbs 20.0 by direct transitions. With only the radiative loss of a perfect absorber with that gap, a film's efficiency would be 24.9%.", "The remaining notes are on the crystal's structure and ground state.", "At its size, the gap in r²SCAN+rVV10 is typically 20 to 40% too narrow, by our tests, and can be under half the real one."]}, "run_times": {"this_property": ["HSE06 single point with band energies (6 atoms, 96 k-points, bands at 6 k-points): 30 s on 16 vCPUs (AMD EPYC).", "r²SCAN+rVV10 single point with independent-particle optics, 2 runs (6 atoms, 112 k-points): 25 s (1 k-point for the optics, 10 empty bands) and 8.0 min (30 empty bands) on 4 vCPUs (AMD EPYC).", "Together these used 42 vCPU-minutes."]}}